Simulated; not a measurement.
{"formula": "HfZrO4", "space_group": "P-4m2", "property": "point defect", "of": {"defect": "interstitial Hf"}, "method": {"name": "DD-RSH-CAM supercell at one k-point, with the atoms held where r²SCAN left them after a search in PBEsol, and corrected for its size", "program": "VASP 6.6.1, with our DFT code for the band gap and the permittivities, and pydefect 0.10.1 for the correction", "known_error": "This sort of defect wasn't checked systematically, but donors' levels deeper than 0.1 eV were 0.4 eV from measured ones on average, and anion vacancies' 0.2 eV."}, "notes": ["Charges from +4 to 0 were calculated, in a supercell of 60 atoms whose images lie 9.6 Å apart. There, at one mean-value k-point, away from Γ, VASP relaxed twelve defect structures with PBEsol, and then, with r²SCAN, the best at each charge that the defect held. A relaxation stops, often at its first step in the second functional, once it is predicted to gain under 4 meV more in the first or 8 meV in the second, and that gain is counted. One that runs out of steps may have up to 50 meV left. The size correction (after Kumagai and Oba) uses a static permittivity of 17 to 104 by axis.", "Each charge's spin was chosen in PBEsol, at a k-point that splits degenerate levels, so a higher one may be the true one. Only its likeliest places were calculated, so a lower one may have been missed. Only the nearest neighbours are listed, so longer bonds may be left out.", "The remaining notes are on the crystal's structure and ground state.", "The gap in r²SCAN is typically 20 to 30% too narrow, by our tests."], "caution": "Some of these results are doubtful; see the notes after them.", "values": {"host_band_gap_eV": 6.94, "stable_charges": [4, 2, 1, 0], "further_charges_may_be_stable": true, "transition_levels": [{"charges": "+4/+2", "above_valence_band_eV": 4.31, "below_conduction_band_eV": 2.62}, {"charges": "+2/+1", "above_valence_band_eV": 5.24, "below_conduction_band_eV": 1.69}, {"charges": "+1/0", "above_valence_band_eV": 5.26, "below_conduction_band_eV": 1.68}]}, "structure": {"cell": {"a": 3.589, "c": 5.215}, "sites": [["Hf", "1a", 0, 0, 0], ["Zr", "1c", 0.5, 0.5, 0.5], ["O", "2g", 0, 0.5, 0.1951], ["O", "2g", 0, 0.5, 0.6979]], "relaxed_in": "r²SCAN", "starting_structure": "an ordered model of a disordered alloy, made by putting other elements into a structure from the Materials Project or the Crystallography Open Database and relaxing it with the learned potential PET-OMat"}, "ground_state": {"method": "r²SCAN", "program": "our DFT code", "energy_above_hull_meV_per_atom": 38, "magnetic_order": "none"}, "notes_on_the_results": {"notes": ["VASP then ran DD-RSH-CAM on five of the defect's structures and on the perfect cell, with the atoms held. Those are the states that were stable in r²SCAN or might become so, and the hybrid hasn't tested any other charge. The valence-band top is the perfect cell's highest level, moved by r²SCAN's step from its k-point to the true top, and the gap of 6.9 eV is DD-RSH-CAM's by our DFT code. These values leave out spin–orbit coupling, which hardly changes the ground state's gap. DD-RSH-CAM's share of exact exchange falls from 100% at short range to 20% at long range, which is the inverse of the crystal's electronic permittivity, and is half way between at 0.3 Å. Where a band edge is made of d levels whose shell isn't full, DD-RSH-CAM's gap can be far too wide: by 1 to 3 eV in the monoxides from MnO to NiO (Liu et al., 2020, J. Phys.: Condens. Matter 32, 015502). In our tests it is 0.7 eV too wide in TiO₂, whose shell is empty, and in LiCoO₂, whose cobalt has no moment, it is 6.5 eV where HSE06 gives 4.2.", "As the Fermi level rises through the gap, the defect's charge goes from +4 to +2, then +1, then 0. (+4/+2) lies 4.31 eV above the valence-band top and 2.62 eV below the conduction-band bottom. It takes more than one electron at once, but there the charge +3 lies 0.08 eV higher, so near that a negative U isn't shown. (+2/+1) lies 5.24 eV above the valence-band top and 1.69 eV below the conduction-band bottom. (+1/0) lies 5.26 eV above the valence-band top and 1.68 eV below the conduction-band bottom. No negative state was found to be stable in the gap.", "Counting from the valence-band top, the study from r²SCAN's energies, in HSE06's gap of 6.0 eV, has (+4/+2) at 3.66 eV; (+2/+1) at 4.51 eV; (+1/0) at 4.51 eV. That puts (+4/+2) 2.30 eV, (+2/+1) 1.45 eV and (+1/0) 1.45 eV below HSE06's conduction-band bottom.", "At a charge of +4, it has 8 O at 2.05 to 2.31 Å. At a charge of +2, it has 8 O at 2.20 to 2.25 Å. At a charge of +1, with one unpaired electron and 47% of the atoms' spin on one Hf, it has 8 O at 2.20 to 2.30 Å. At a charge of 0, it has 8 O at 2.20 to 2.31 Å.", "Where Hf has a partly filled d or f shell, its levels are less sure, since its structures and spins are r²SCAN's, and a hybrid too can misplace such a shell. No run was made at a negative charge, since the search stops where PBEsol shows no level of the defect's own for more electrons, so such a state isn't ruled out.", "The charge +1 is stable by only 0.01 eV, which is within this method's error, so it may not be stable at all."]}, "run_times": {"this_property": ["Our DFT code, r²SCAN DFPT permittivity and Born charges with their ground state (6 atoms, 150 k-points, further k-points of its own for the field's response): 7 s on 4 vCPUs (AMD EPYC).", "Our DFT code, RPA@r²SCAN dielectric matrix at one q-point with its ground state (6 atoms, 8 k-points, 603 empty bands, 150 eV screening cutoff): 6 s on 4 vCPUs (AMD EPYC).", "Our DFT code, DD-RSH-CAM single point (6 atoms, 72 k-points): 11 s on 16 vCPUs (AMD EPYC).", "Our DFT code, DD-RSH-CAM's screened stand-in single point with band energies (6 atoms, 72 k-points, bands at 2 k-points): 18 s on 16 vCPUs (AMD EPYC).", "Our DFT code, r²SCAN single point (6 atoms, 150 k-points): 4 s on 4 vCPUs (AMD EPYC).", "Our DFT code, HSE06 single point with band energies (6 atoms, 72 k-points, bands at 2 k-points): 11 s on 16 vCPUs (AMD EPYC).", "Our DFT code, r²SCAN single point with band energies (6 atoms, 256 k-points, bands at 4 k-points): 5 s on 4 vCPUs (AMD EPYC).", "Our DFT code, r²SCAN DFPT Γ-point phonons, permittivity and Born charges with their ground state (6 atoms, 150 k-points, further k-points of its own for the field's response): 18 s on 4 vCPUs (AMD EPYC).", "pydefect, finite-size charge corrections, 18 runs: 2 to 3 s each on 4 vCPUs, summing to 37 s.", "Its runs, timed or not, include those on the perfect crystal, and the semilocal search for the defect's structures."]}}